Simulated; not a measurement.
{"formula": "Ni2RhZn", "space_group": "Cmmm", "property": "magnetic ordering temperature, exchange couplings and magnons", "method": {"name": "r²SCAN linear response, with a classical Monte Carlo", "program": "The DFT code and UppASD 6.0.2"}, "notes": ["The spins are turned slightly, with all the electrons free to relax, and the energy is mapped on E = −Σ J e·e over pairs of unit vectors, so a positive J favours parallel spins.", "The Curie–Weiss temperature is much rougher than an ordering temperature, and can have the wrong sign where couplings compete.", "A coupling's neighbours are the number of such pairs that an atom of its first site has, on average."], "caution": "Some of these results are doubtful; see the notes after them.", "structure": {"cell": {"a": 5.118, "b": 7.182, "c": 2.599}, "sites": [["Ni", "4e", 0.25, 0.25, 0], ["Rh", "2c", 0.5, 0, 0.5], ["Zn", "2d", 0, 0, 0.5]], "relaxed_in": "r²SCAN", "starting_structure": "a calculated one from the Alexandria database"}, "values": {"curie_temperature_K": 126, "mean_field_temperature_K": 164, "curie_weiss_temperature_K": 164, "model_keeps_the_order": true, "magnon_bandwidth_meV": 398, "mean_spins_with_what_they_induce_μB": {"Ni": 0.51}, "chief_couplings": [{"pair": "Ni–Ni", "distance_Å": 2.56, "neighbours": 2, "J_meV": 8.2}, {"pair": "Ni–Ni", "distance_Å": 2.6, "neighbours": 2, "J_meV": 6.7}, {"pair": "Ni–Ni", "distance_Å": 3.59, "neighbours": 2, "J_meV": -0.7}, {"pair": "Ni–Ni", "distance_Å": 3.65, "neighbours": 4, "J_meV": -1.0}, {"pair": "Ni–Ni", "distance_Å": 4.41, "neighbours": 2, "J_meV": 5.0}, {"pair": "Ni–Ni", "distance_Å": 4.41, "neighbours": 2, "J_meV": -0.1}, {"pair": "Ni–Ni", "distance_Å": 4.43, "neighbours": 4, "J_meV": 1.7}, {"pair": "Ni–Ni", "distance_Å": 5.12, "neighbours": 4, "J_meV": -2.6}, {"pair": "Ni–Ni", "distance_Å": 5.12, "neighbours": 2, "J_meV": 1.9}, {"pair": "Ni–Ni", "distance_Å": 5.12, "neighbours": 4, "J_meV": 0.2}, {"pair": "Ni–Ni", "distance_Å": 6.82, "neighbours": 4, "J_meV": 1.3}, {"pair": "Ni–Ni", "distance_Å": 6.82, "neighbours": 4, "J_meV": -0.1}]}, "ground_state": {"method": "r²SCAN", "program": "dft", "energy_above_hull_meV_per_atom": 98, "magnetic_order": "ferromagnetic", "kind_of_order_is_decided_in_this_method": false}, "notes_on_the_results": {"notes": ["In this calculation it is a metal. The moment on Rh (0.28 μB) counts as induced, and not as a spin. Induced moments are by Hirshfeld's partitioning.", "All of one atom's couplings add up to: Ni +42.5 meV. The model fades them out between 12 and 24 Å, and each sum is of the faded ones, though the chief couplings are given whole.", "In the model this order is stable against every small turn, so no spiral, canting or other order lies lower. But the DFT code, with all the couplings that its k-mesh gives and none faded out, warned that the order is unstable. So it is doubtful that the order holds, though the model keeps it.", "Moments this small change their size as they turn, which the model leaves out, so the temperatures may be wrong by a factor of two or more. Couplings that oppose this order cancel 46% of those that favour it. The Monte Carlo's figure is sensitive to errors in that share.", "The magnons are from linear spin-wave theory without anisotropy, and the stiffness D of ħω = Dq² is 278 meV Å², the geometric mean of three principal values that run from 100 to 510. That is an exchange stiffness A of 2.4 pJ/m. But the long waves depend too much on distant couplings for that to be given as a value. The higher magnons would be broadened by the electrons' spin flips. The model holds these small moments at a fixed size, so its magnons may be far off.", "The response is on a k-mesh of 2,000 points, with a smearing of 0.1 eV.", "A metal's distant couplings converge slowly. In our test on 142 metals of up to 16 atoms, by the force theorem, a k-mesh 1.5 times as fine, with the couplings faded out by 36 Å, changed the mean-field temperature by a median 1%. It changed those stiffnesses and magnon speeds that we would give as values by a median 3%, and one in ten by over 14%, and it reversed the order's stability against small turns in 9 of the metals.", "The remaining notes are on the crystal's structure and ground state.", "The magnetic order is undecided, since the lowest states are too close to rank with confidence. DFT often gives a metal weak moments that the real one lacks, so this one's may not be real."]}, "run_times": {"this_property": ["r²SCAN single point (4 atoms, 324 k-points, spin-polarised, light settings): 10 s on 4 vCPUs (Intel Xeon).", "r²SCAN single point with exchange couplings (4 atoms, 2,000 k-points, spin-polarised): 11 min on 8 vCPUs (Intel Xeon).", "UppASD, classical Heisenberg Monte Carlo temperature scan with the model's ground state and spin waves (2 spins and 2,432 couplings per cell, supercells of some thousands of spins): 7.3 min on 4 vCPUs (Intel Xeon).", "Together these used 2.0 vCPU-hours."]}}